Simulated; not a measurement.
{"formula": "KC6HO4Cl2·2H2O", "space_group": "P2_1/c", "property": "surface energy and band edges", "of": {"face": "(1 0 -1)", "termination": "H, with O (out of CO) at 0.10 Å, H (out of CHO2) at 0.20 Å, KHO (out of KHOCl) at 2.26 Å, Cl (out of KHOCl) at 2.54 Å, H at 2.77 Å, CO at 2.86 Å, CHO2 at 3.02 Å, CH2OCl at 3.32 Å, C at 3.55 Å, C2O at 3.70 Å, C2O at 3.91 Å, C at 4.07 Å, CH2OCl at 4.29 Å, CO2 (out of CHO2) at 4.57 Å, C (out of CO) at 4.76 Å and KHOCl at 5.03 Å beneath it as cut"}, "method": {"name": "r²SCAN+rVV10 on a slab, with HSE06 for the band edges that are marked so", "program": "dft", "known_error": "In our tests on ten faces, ionisation energies were on average 0.4 eV off in HSE06 and 0.8 in r²SCAN, and up to 1.1 and 1.7 too low (MgO), and seven faces' affinities 0.3 and 0.4 eV off on average, and up to 0.9 and 1.2; the surface energy is untested."}, "notes": ["The band edges are the crystal's own, and leave out the face's states in the gap.", "Layers, chains or molecules can stay where the learned potential left them, with forces under the limit, so the outer atoms' moves are unsure.", "The cut isn't flat, but goes round some atoms.", "The cut breaks 2.4 K–Cl (3.39 to 3.57 Å) and 1.2 K–O (2.78 Å) bonds per nm², besides 7.3 H···O (1.65 to 1.95 Å) hydrogen bonds, for the two new faces together.", "The slab is bare and stoichiometric. A learned potential (PET-OMat) chose its cut and starting positions, from which r²SCAN+rVV10 relaxed it, with its middle held. A reconstruction may have been missed.", "The remaining notes are on the crystal's structure and ground state.", "The gap in r²SCAN+rVV10 is typically 20 to 30% too narrow, by our tests."], "caution": "Some of these results are doubtful; see the notes after them.", "structure": {"cell": {"a": 9.828, "b": 15.208, "c": 6.166, "beta": 98.15}, "sites": [["K", "4e", 0.1845, 0.0579, 0.1559], ["H", "4e", 0.2103, 0.2114, 0.8088], ["H", "4e", 0.3341, 0.1108, 0.6603], ["H", "4e", 0.3629, 0.2109, 0.9253], ["H", "4e", 0.3755, 0.0228, 0.5508], ["H", "4e", 0.4985, 0.6555, 0.9578], ["C", "4e", 0.0503, 0.7347, 0.3473], ["C", "4e", 0.1059, 0.6798, 0.8677], ["C", "4e", 0.1517, 0.6573, 0.3782], ["C", "4e", 0.2481, 0.6614, 0.8993], ["C", "4e", 0.2968, 0.6769, 0.4084], ["C", "4e", 0.3441, 0.7385, 0.9218], ["O", "4e", 0.0741, 0.217, 0.191], ["O", "4e", 0.1058, 0.5822, 0.3771], ["O", "4e", 0.2872, 0.173, 0.8674], ["O", "4e", 0.3011, 0.5869, 0.9078], ["O", "4e", 0.3722, 0.0861, 0.5331], ["O", "4e", 0.4757, 0.7206, 0.9547], ["Cl", "4e", 0.0049, 0.0917, 0.6523], ["Cl", "4e", 0.4106, 0.5901, 0.4325]], "relaxed_in": "r²SCAN+rVV10", "starting_structure": "a measured one from the Crystallography Open Database", "slab": {"atoms": 240, "thickness_A": 16.6, "surface_cell": {"a": 10.84, "b": 15.21, "gamma": 90.0}}}, "values": {"surface_energy_J_per_m2": 0.28, "ionisation_energy_eV": 5.9, "electron_affinity_eV": 4.35, "ionisation_energy_hse06_eV": 6.32, "electron_affinity_hse06_eV": 4.07, "gap_at_face_eV": 1.4, "filled_surface_states_above_valence_top_eV": 0.14, "tensile_surface_stress_averaged_over_directions_N_per_m": 0.0, "outer_atoms_move_out_from_slab_middle_A": {"H": -0.55}}, "ground_state": {"method": "r²SCAN+rVV10", "program": "dft", "energy_above_hull_meV_per_atom": 228, "magnetic_order": "none"}, "notes_on_the_results": {"notes": ["Relaxing moves H atoms by up to 1.6 Å, so the values are of a face that has rearranged, and may no longer end as it was cut.", "Another cut of this face, which the learned potential puts about as low or lower, wasn't calculated to the end or failed a check.", "The remaining notes are on the crystal's structure and ground state.", "Its volume ends 7% smaller than in the measured structure from which it began. The calculation leaves out thermal and zero-point expansion."]}, "run_times": {"this_property": ["The learned potential PET-OMat, first guess at the structure, which DFT may not use (80 atoms): 31 s on 4 vCPUs (AMD EPYC).", "The learned potential PET-OMat, screening and relaxations of candidate slabs, 6 runs: from 11 s (at most 128 atoms) to 28 min (at most 200 atoms, 7 faces) on 16 vCPUs, summing to 61 min.", "r²SCAN+rVV10 relaxation in a fixed cell, 8 runs (cell with vacuum): from 1.7 min (160 atoms, 2 k-points, 16 steps) to 19 min (240 atoms, 4 k-points, 18 steps) on 16 vCPUs, summing to 48 min.", "r²SCAN+rVV10 single point, 14 runs: from 17 s (80 atoms, 24 k-points) to 3.2 min (240 atoms, 6 k-points, cell with vacuum) on 16 vCPUs, summing to 20 min.", "r²SCAN+rVV10 single point with band energies, 5 runs: from 20 s (80 atoms, 12 k-points, bands at 1 k-point) to 4.5 min (240 atoms, 6 k-points, bands at 14 k-points, cell with vacuum) on 16 vCPUs, summing to 14 min.", "HSE06 single point with band energies (80 atoms, 8 k-points, bands at 3 k-points): 31 s on 32 vCPUs (AMD EPYC).", "HSE06 single point, 3 runs (160 atoms, 2 k-points, cell with vacuum): 85 s to 9.4 min each on 16 vCPUs, summing to 16 min.", "Together these used 43 vCPU-hours.", "These runs were for 4 cuts of its faces together."]}}